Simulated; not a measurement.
{"formula": "Cu2CdGeSeS3", "space_group": "Cm", "property": "vacancy", "of": {"defect": "S vacancy", "site": ["S", "2a", 0.8914, 0, 0.7488], "charge": 0}, "method": {"name": "r²SCAN supercell, relaxed in a fixed cell", "program": "dft", "known_error": "In 25 pure metals the vacancy's energy was 0.3 eV from the measured one on average and up to 1.1 eV off, and five vacancies other than O's in compounds with a gap were 0.2 to 1.1 eV too low; no alloy or metallic compound was checked, and of magnetic compounds only two oxides, whose O vacancies were 0.3 and 0.9 eV too high."}, "notes": ["It is in a supercell of 64 atoms that repeats every 11.1 Å.", "In the compound the chemical potential of S is at most its element's, and wherever it is lower, the vacancy costs less by as much.", "Only the neutral defect was calculated, though in a crystal with a gap a charged one may cost less.", "An element's sites are numbered in the order in which the structure lists them.", "The remaining notes are on the crystal's structure and ground state.", "r²SCAN puts Cu's and Ag's filled d levels too high, so such a compound's gap is typically 0.6 to 1.1 eV too narrow, and can close."], "values": {"formation_energy_with_its_atom_put_in_its_element_eV": 2.06, "the_same_with_no_atom_moved_eV": 3.2, "element_as": "orthorhombic S₈ (space group Fddd)", "change_of_net_moment_muB": 0.0}, "structure": {"cell": {"a": 7.872, "b": 7.862, "c": 6.581, "beta": 126.17}, "sites": [["Cu", "4b", 0, 0.2353, 0], ["Cd", "2a", 0.4909, 0, 0.4775], ["Ge", "2a", 0.9838, 0, 0.4829], ["Se", "2a", 0.3571, 0, 0.762], ["S", "2a", 0.8914, 0, 0.7488], ["S", "4b", 0.3561, 0.2743, 0.2184]], "relaxed_in": "r²SCAN", "starting_structure": "a calculated one from the Open Quantum Materials Database"}, "ground_state": {"method": "r²SCAN", "program": "dft", "energy_above_hull_meV_per_atom": 14, "magnetic_order": "none"}, "notes_on_the_results": {"notes": ["Of the sites that DFT relaxed, the cheapest is S1.", "Relaxing moves the nearest atoms: 1 Ge by 0.34 Å inwards; 2 Cu by 0.60 Å outwards; 1 Cd by 0.52 Å inwards. The distances that shorten by 0.4 Å or more, to under 3.6 Å, are 1 Cd–Ge from 3.86 to 2.86 Å and 2 Cd–Cu from 3.80 to 3.27 Å.", "The crystal's gap in r²SCAN is 0.61 eV, and the vacancy leaves no level deep in it, and no free electrons or holes. Its filled levels lie in the valence band or near it, so any electrons that it frees lie that low, which doesn't rule out a deep donor.", "A learned potential (PET-OMat) gave DFT its first guesses, and found no other low minimum by pushing the atoms around this vacancy. From the undistorted crystal, DFT reached the same energy. Also relaxed: S2, 0.15 eV higher (its largest move is Cu's 0.64 Å and its shortest new contact is Cd–Ge at 2.95 Å)."]}, "run_times": {"this_property": ["The learned potential PET-OMat, relaxations of a supercell with a vacancy (63 atoms, 2 defect positions): 57 s on 16 vCPUs (AMD EPYC).", "r²SCAN relaxation in a fixed cell, 6 runs (2×2×2 k-mesh): from 20 s (64 atoms, 5 steps) to 2.1 min (63 atoms, 13 steps) on 16 vCPUs (AMD EPYC), summing to 6.0 min.", "r²SCAN single point, 14 runs (63 atoms): from 22 s (2×2×2 k-mesh) to 2.0 min (32 k-points) on 16 vCPUs, summing to 14 min.", "r²SCAN single point (8 atoms, 4×4×4 k-mesh): 10 s on 4 vCPUs (Intel Xeon 6975P-C).", "Together these used 5.6 vCPU-hours.", "Its runs, timed or not, include those on the perfect crystal, but not any shared ones behind its element's energy."]}}